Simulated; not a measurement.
{"formula": "K2TeCl5", "space_group": "Cmcm", "property": "electric field gradients and quadrupole couplings", "method": {"name": "r²SCAN+rVV10", "program": "dft", "known_error": "In our tests on 74 crystals, 83 quadrupole couplings of various elements lay typically 10% from the measured ones, and within 25% four times in five, though small ones can be far off."}, "notes": ["The gradients are for atoms at rest. Vzz is the tensor's principal value of largest size. A coupling is the size of eQVzz/h, for the isotope's tabulated quadrupole moment Q (Stone, IAEA, INDC(NDS)-0833, 2021). A site's number counts its element's sites in the structure's order.", "Spin–orbit coupling is left out, which can move the gradients at and beside Te. In our tests it moved some heavy elements' by next to nothing, and Bi's in Bi₂Se₃ by over half."], "caution": "Some of these results are doubtful; see the notes after them.", "structure": {"cell": {"a": 5.992, "b": 14.268, "c": 13.418}, "sites": [["K", "8f", 0, 0.1628, 0.0808], ["Te", "4c", 0, 0.8229, 0.25], ["Cl", "4c", 0, 0.3116, 0.25], ["Cl", "8f", 0, 0.0525, 0.6194], ["Cl", "8f", 0, 0.3028, 0.6043]], "relaxed_in": "r²SCAN+rVV10", "starting_structure": "a calculated one from the Alexandria database"}, "values": {"sites": {"K": {"Vzz_1e21_V_per_m2": 1.2, "asymmetry": 0.07, "isotope": "39K", "quadrupole_coupling_size_MHz": 1.75, "highest_NQR_line_MHz": 0.877}, "Te": {"Vzz_1e21_V_per_m2": -92.8, "asymmetry": 0.03}, "Cl1": {"Vzz_1e21_V_per_m2": 16.4, "asymmetry": 0.01, "Vzz_axis": "along a (towards a neighbouring Te)", "isotope": "35Cl", "quadrupole_coupling_size_MHz": 32.4, "highest_NQR_line_MHz": 16.2}, "Cl2": {"Vzz_1e21_V_per_m2": 18.7, "asymmetry": 0.11, "Vzz_axis": "towards a neighbouring Te", "isotope": "35Cl", "quadrupole_coupling_size_MHz": 37.0, "highest_NQR_line_MHz": 18.6}, "Cl3": {"Vzz_1e21_V_per_m2": 12.3, "asymmetry": 0.02, "Vzz_axis": "towards a neighbouring Te", "isotope": "35Cl", "quadrupole_coupling_size_MHz": 24.2, "highest_NQR_line_MHz": 12.1}}}, "ground_state": {"method": "r²SCAN+rVV10", "program": "dft", "energy_above_hull_meV_per_atom": 119, "magnetic_order": "none"}, "notes_on_the_results": {"notes": ["By Löwdin's projections, Cl1's p orbital along the axis of Vzz holds 1.64 electrons, and the two across it 1.95 each on average; Cl2's p orbital along the axis of Vzz holds 1.59 electrons, and the two across it 1.95 each on average; Cl3's p orbital along the axis of Vzz holds 1.70 electrons, and the two across it 1.95 each on average. These counts move charge from anions to cations, so they compare only between sites with like neighbours, and to about 0.03 electron. In our tests such counts followed large changes of a gradient, but not always those of about 10%.", "At K and Te, a coarser mesh of k-points may change the gradient by up to a quarter, or by 0.04 × 10²¹ V/m² where it is small.", "The remaining notes are on the crystal's structure and ground state.", "In our runs, under 1% of the halogen-rich crystals that began from a measured structure were metals without moments. So the real crystal may distort, split its valences or take moments, and have a gap, though HSE06 seldom opened one in such a metal's own structure."]}, "run_times": {"this_property": ["r²SCAN+rVV10 single point with electric field gradients, 2 runs (16 atoms): 27 s (180 k-points) and 44 s (384 k-points) on 16 vCPUs (Intel Xeon).", "r²SCAN+rVV10 single point (16 atoms, 180 k-points): 24 s on 16 vCPUs (Intel Xeon).", "Together these used 25 vCPU-minutes."]}}